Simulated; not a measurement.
{"formula": "Cu2HgSiTe4", "space_group": "I-42m", "property": "electronic permittivity and Born charges", "method": {"name": "HSE06 perturbation theory, with the ions held, on the structure from r²SCAN+rVV10", "program": "dft", "known_error": "In our tests of HSE06 on 19 crystals without moments, the electronic permittivity was typically 2% from the measured one, and at worst 35% too low."}, "notes": ["The structure's stability wasn't tested in HSE06.", "The remaining notes are on the crystal's structure and ground state.", "The ground state's two gaps alone don't show whether spin–orbit coupling has inverted the bands.", "r²SCAN+rVV10 puts Cu's and Ag's filled d levels too high, so such a compound's gap is typically 0.6 to 1.1 eV too narrow, and can close.", "With spin–orbit coupling a gap in r²SCAN+rVV10 is usually too narrow, unless the bands are inverted, so it needn't be nearer the real one than the gap without."], "caution": "Some of these results are doubtful; see the notes after them.", "values": {"electronic_permittivity": null, "refractive_index": null, "principal_refractive_indices": null, "birefringence": null, "reflectance_below_the_gap": null, "electronic_polarisability_Å3_per_formula_unit": null, "electronic_permittivity_tensor": null, "born_charges_e": null}, "structure": {"cell": {"a": 6.117, "c": 11.78}, "sites": [["Cu", "4d", 0, 0.5, 0.25], ["Hg", "2a", 0, 0, 0], ["Si", "2b", 0, 0, 0.5], ["Te", "8i", 0.2295, 0.2295, 0.3646]], "relaxed_in": "r²SCAN+rVV10", "starting_structure": "a calculated one from the Materials Project"}, "ground_state": {"method": "r²SCAN+rVV10", "program": "dft", "energy_above_hull_meV_per_atom": 0, "magnetic_order": "none"}, "notes_on_the_results": {"notes": ["The numbers that follow are only as calculated, and are too unsure to count as results. The response to a field didn't converge with the k-points of our usual mesh, and no finer one was run.", "Electronic permittivity ε∞, with the ions held: 9.81 in the plane of a and b and 9.50 along c, with a mean of 9.71. Well below the gap and above the vibrations, the mean gives a refractive index of 3.116, and the birefringence is 0.050, with the lower index for a field along c.", "Born charges in e, as means over directions: Cu +0.83, Hg +2.86 (principal values +2.31, +3.13 and +3.13), Si +2.10, Te −1.65 (principal values −2.48, −1.43 and −1.05).", "Where the gap without exact exchange is narrow or closed, as it is here, HSE06's electronic permittivity can be far off.", "Spin–orbit coupling more than halves the gap in r²SCAN+rVV10, so these values, which leave it out, may be far off."]}, "run_times": {"this_property": ["HSE06 single point (8 atoms, 36 k-points): 39 s on 16 vCPUs (AMD EPYC).", "HSE06 DFPT permittivity and Born charges with their ground state (8 atoms, 36 k-points): 9.2 min on 16 vCPUs (AMD EPYC).", "Together these used 2.6 vCPU-hours."]}}